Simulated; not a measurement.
{"formula": "Ni3CrSe4", "space_group": "P-43m", "property": "orbital make-up of the electronic states", "method": {"name": "r²SCAN, with Löwdin's projections of the states", "program": "our DFT code", "known_error": "In our tests on 61 crystals, our DFT code and VASP agreed within 0.05 eV on a centre and 1 point on a share nine times in ten, but another choice of orbitals often changes a share by 10 to 60% of itself, and typically moves a centre by 0.1 eV, or by 0.3 for an early metal's d and 0.7 for a metal's p."}, "notes": ["Our DFT code projects the states on free atoms' orbitals, made orthogonal by Löwdin's method, and our own script averages over energy, so counts and shares are approximate.", "A shell's centre is the mean energy of the middle 80% of its filled states, over all its element's atoms, and its marks are the means around their 10% and 90% points. Its count includes its share of the bonds, so a formally empty shell has one too.", "Energies are from the Fermi level, and states are counted down to −12 eV, or −17 for Cr 3d and Se 4p. A shell may have gaps between its marks, so its centre is a mean and needn't be a level. Weight in a distant band can pull a mark far out, and the centre too.", "Densities of states are of both spins, and are converged to about 5%, except beside narrow peaks and in dips. Those at the Fermi level are averaged over about 0.1 eV, so beside a steep edge they take in its tail.", "The rest of the states lies in shells that aren't named, such as most elements' outer s, or in no orbital, as between the atoms. Most metals' empty p shells aren't projected on, so their neighbours' counts and shares take in part of that weight.", "These states are calculated without spin–orbit coupling, which would split Se 4p.", "The remaining notes are on the crystal's structure and ground state.", "Without a U, r²SCAN can turn an insulating sulfide or selenide with moments into a metal, as r²SCAN did GaV₄S₈ in our tests, though most such metals had no gap in HSE06 either.", "r²SCAN can give a metal moments that are too large, or that the real one lacks, and can choose the wrong order."], "structure": {"cell": {"a": 5.392}, "sites": [["Ni", "3c", 0, 0.5, 0.5], ["Cr", "1b", 0.5, 0.5, 0.5], ["Se", "4e", 0.2511, 0.2511, 0.2511]], "relaxed_in": "r²SCAN", "starting_structure": "a calculated one from the Open Quantum Materials Database"}, "values": {"filled_shells": {"Ni 3d": {"electrons_per_atom": 8.8, "centre_eV": -1.92, "lower_mark_eV": -4.1, "upper_mark_eV": -0.6}, "Cr 3d": {"electrons_per_atom": 5.2, "centre_eV": -2.44, "lower_mark_eV": -5.8, "upper_mark_eV": -0.6}, "Se 4p": {"electrons_per_atom": 4.5, "centre_eV": -4.14, "lower_mark_eV": -5.7, "upper_mark_eV": -1.5}}, "states_at_the_fermi_level_per_eV_per_atom": 0.7, "mean_states_per_eV_per_atom_in_ranges_from_the_fermi_level": {"−1.5 to 0 eV": 1.18, "−0.3 to 0 eV": 0.71, "0 to 0.3 eV": 0.63, "0 to 1.5 eV": 0.55}, "shares_at_the_fermi_level_percent": {"Ni 3d": 54, "Se 4p": 30, "Cr 3d": 12, "the rest": 5}, "states_at_the_fermi_level_per_eV_per_atom_of_its_element": {"Ni 3d": 1.0, "Cr 3d": 0.65, "Se 4p": 0.42}}, "ground_state": {"method": "r²SCAN", "program": "our DFT code", "energy_above_hull_meV_per_atom": 89, "magnetic_order": "antiferromagnetic"}, "repeats": [{"of": "the analysis of the shells", "report": ["Our own script projected VASP's r²SCAN states of our DFT code's structure on free atoms' orbitals, made orthogonal by Löwdin's method, so counts and shares are approximate.", "Filled states per atom, of the shells that this analysis covers, with their centre, and in brackets their mean energies around the 10% and the 90% mark: Ni 3d, 8.8 electrons at −1.92 eV (−4.12 to −0.64); Cr 3d, 5.2 electrons at −2.45 eV (−5.77 to −0.57); Se 4p, 4.5 electrons at −4.15 eV (−5.72 to −1.48).", "Energies are from the Fermi level, and states are counted down to −12 eV, or −17 for Cr 3d and Se 4p. A shell may have gaps between its marks, and a little weight in a distant band can pull either one far out."]}, {"of": "the analysis of the Fermi level", "report": ["Our own script projected VASP's r²SCAN states of our DFT code's structure on free atoms' orbitals, made orthogonal by Löwdin's method, so counts and shares are approximate.", "States at the Fermi level, per eV and per atom of each element: Ni 3d 0.994, Cr 3d 0.638 and Se 4p 0.409. So the states there are 54% Ni 3d, 12% Cr 3d, 30% Se 4p and 5% in other orbitals.", "All the states, of both spins, per eV and atom: 0.690 at the Fermi level. Below it they average 0.685 over 0.3 eV and 1.163 over 1.5 eV, and above it 0.630 and 0.547.", "Within 1.5 eV of the Fermi level, and averaged over about 0.1 eV, that density is highest (2.30) at the lower end of that range. It is lowest (0.16) at +0.50 eV."]}], "notes_on_the_results": {"notes": ["Within 1.5 eV of the Fermi level the density of states, per eV and atom and averaged over about 0.1 eV, is highest (2.26) at the lower end of that range. Within 1.5 eV of the Fermi level it is lowest (0.16) at +0.50 eV."]}, "run_times": {"this_property": ["Our DFT code, r²SCAN single point with density of states (16 atoms, 196 k-points, 864-point k-mesh for the density of states, spin-polarised): 2.0 min on 16 vCPUs (AMD EPYC)."]}}